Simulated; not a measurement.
{"formula": "HgS", "space_group": "Pmn2_1", "property": "refractive index and optical absorption", "method": {"name": "r²SCAN+rVV10 by independent particles, moved to HSE06's gap, without excitons, local fields, phonons or spin–orbit coupling", "program": "dft", "known_error": "In our tests on 54 crystals with direct gaps over 1.2 eV, it missed the refractive index measured below the gap by 3% on average, while Abbe numbers were about a quarter too high, and absorption near the edge was often only half the measured."}, "notes": ["If p, d or f levels of Hg form a band edge, spin–orbit coupling mixes them, which can shrink the spread between polarisations.", "The onsets share the error of HSE06's gap. In our tests on 150 semiconductors to which it gave 1 to 4 eV, HSE06 missed the measured gap by 0.3 eV on average, and was up to about 1 eV too narrow in ionic ones.", "The remaining notes are on the crystal's structure and ground state.", "Without spin–orbit coupling, a narrow gap in r²SCAN+rVV10 of a compound of Sb, Te, Hg or Tl can be too wide as well as too narrow."], "caution": "Some of these results are doubtful; see the notes after them.", "structure": {"cell": {"a": 11.382, "b": 3.986, "c": 6.278}, "sites": [["Hg", "2a", 0, -0.0986, 0], ["Hg", "4b", 0.1738, 0.2445, 0.4045], ["S", "2a", 0, 0.6007, 0.3512], ["S", "4b", 0.1759, 0.1744, -0.163]], "relaxed_in": "r²SCAN+rVV10", "starting_structure": "a calculated one from the Alexandria database"}, "values": {"refractive_index_at_long_wavelengths": 2.92, "electronic_permittivity": 8.5, "refractive_index_at_589_nm": 3.34, "refractive_index_at_589_nm_by_polarisation": {"along a": 3.61, "along b": 3.24, "along c": 3.16}, "birefringence_at_long_wavelengths": 0.258, "birefringence_at_589_nm": 0.459, "abbe_number": null, "onset_of_direct_absorption_at_1_per_μm_eV": 1.5, "onset_above_band_gap_eV": 0.21, "onset_of_direct_absorption_at_10_per_μm_eV": 2.46, "direct_absorption_at_589_nm_per_μm": 4.8, "efficiency_of_an_ideal_solar_cell_0.5_μm_thick_by_direct_absorption_percent": 25.6}, "measured": ["Measured on HgS (β, cubic, F-43m): electronic permittivity 11.3.", "Measured on HgS (vermilion, P3121): refractive index 2.9 (pigment, visible light).", "Measured on HgS (phase not stated): refractive index 2.822 (at 589 nm, in the basal plane).", "Measured on HgS (cinnabar, P3121): refractive index 3.201 (at 589 nm, along c, 293 K).", "Measured on HgS (cinnabar, P3121): refractive index 2.854 (at 589 nm).", "Measured on HgS (cinnabar, P3121): refractive index 2.85 (single crystal, at 589 nm, in the basal plane).", "Measured on HgS (vermilion, P3121): refractive index 3.14 (at 671 nm, along c, artificial pigment).", "Measured on HgS (α (cinnabar, hexagonal), P3121): refractive index 2.8.", "Measured on HgS (vermilion (hexagonal), P3121): refractive index 2.81 (at 671 nm, in the basal plane, artificial).", "Measured on HgS (cinnabar, P3121): refractive index 3.2 (single crystal, at 589 nm, along c).", "Measured on HgS (cinnabar, P3121): size of the birefringence 0.351 (single crystal, at 589 nm).", "Measured on HgS (cinnabar, P3121): size of the birefringence 0.35.", "Measured on HgS (cinnabar, P3121): size of the birefringence 0.35 (at 589 nm, uniaxial positive)."], "ground_state": {"method": "r²SCAN+rVV10", "program": "dft", "energy_above_hull_meV_per_atom": 82, "magnetic_order": "none"}, "notes_on_the_results": {"notes": ["Every transition is moved up by 0.48 eV, which makes the least direct gap 1.47 eV, as in HSE06. The band gap in HSE06 is 1.29 eV, and without phonons nothing is absorbed between the two.", "The transition across r²SCAN+rVV10's least direct gap, at Γ, is allowed: its Kane energy 2|p|²/m is 1.89 eV, as a mean over polarisations (1.9 along a, 0.00 along b and 3.8 along c). That is summed over the 2 transitions within about 0.03 eV of the lowest.", "Some polarisation reaches 1 per μm at 1.48 eV, and at 1.98 eV all of them do, a spread of 0.49 eV. By axis, it is first reached at 1.49 eV along a, 1.98 eV along b and 1.48 eV along c.", "Up to 8 eV, the mean ε₂, smoothed by 0.1 eV, has peaks of 10 at 4.4 eV and 7.9 at 5.7 eV.", "Light of 589 nm lies above the direct gap, so the index there is the real part of a complex one, which we haven't tested and which can change fast with the wavelength. The mean index rises by 0.4055 from 656 to 486 nm, for an Abbe number of 5.8, which doesn't count, since the crystal absorbs at or near those wavelengths.", "Sunlight (AM1.5G) offers 36.1 mA/cm² above the band gap of 1.29 eV, of which a film 500 nm thick on a mirror, with no reflection at its front, absorbs 28.3 by direct transitions. With only the radiative loss of a perfect absorber with that gap, a film's efficiency would be 25.6%.", "The remaining notes are on the crystal's structure and ground state.", "The crystal's relaxation moved far from the starting structure.", "The crystal's strongest bonds, judged by their lengths, formed chains before its relaxation, and now form a three-dimensional network.", "The crystal lies 82 meV per atom above another structure of this formula, a measured one (COD 9012082) in space group P3_221."]}, "run_times": {"this_property": ["HSE06 single point with band energies (12 atoms, 64 k-points, bands at 3 k-points): 47 s on 16 vCPUs (AMD EPYC).", "r²SCAN+rVV10 single point with independent-particle optics (12 atoms, 150 k-points, 131 bands, k·p interpolation between the k-points): 73 s on 4 vCPUs (AMD EPYC).", "r²SCAN+rVV10 single point with independent-particle optics (12 atoms, 150 k-points, 1 k-point for the optics, 19 empty bands): 44 s on 4 vCPUs (AMD EPYC).", "Together these used 20 vCPU-minutes."]}}